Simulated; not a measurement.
{"formula": "MnTiSnO6", "space_group": "P4_2nm", "property": "magnetic ordering temperature, exchange couplings and magnons", "method": {"name": "r²SCAN+U (U = 1.7 eV on Mn and 1.4 eV on Ti) fit to collinear orders' energies, with a classical Monte Carlo", "program": "The DFT code and UppASD 6.0.2", "known_error": "On oxides and fluorides with a U it was mostly too low, and came within a quarter of the measured ordering temperature for 7 of 9 in our first test but only 1 of 11 in a second, where it gave 0.1 to 2 times the measured one, and it was far too high for a ferromagnetic iodide."}, "notes": ["The couplings are from the energies of collinear orders, with the relaxed crystal held. 14 runs were made, in cells of up to 36 atoms. The k-meshes have 24 to 75 points.", "The magnons are from linear spin-wave theory without anisotropy.", "The Curie–Weiss temperature is much rougher than an ordering temperature, and can have the wrong sign where couplings compete.", "A coupling's neighbours are the number of such pairs that an atom of its first site has, on average.", "With the same couplings, quantum spins S would have mean-field and Curie–Weiss temperatures (S + 1)/S times as large as these classical ones.", "With a U the couplings and magnons may still be too strong. Classical spins order too low, which can hide that in the temperature.", "The values leave out spin–orbit coupling.", "The remaining notes are on the crystal's structure and ground state.", "In our tests on oxides, the gap in r²SCAN with a U missed measured ones by 0.5 eV on average, and was about as often too wide as too narrow.", "r²SCAN+U can choose the wrong magnetic order, or give one to a crystal that really has none."], "caution": "Some of these results are doubtful; see the notes after them.", "structure": {"cell": {"a": 4.589, "c": 9.057}, "sites": [["Mn", "2a", 0, 0, 0], ["Ti", "2a", 0, 0, 0.333], ["Sn", "2a", 0, 0, 0.6662], ["O", "4c", 0.1846, 0.1846, 0.1633], ["O", "4c", 0.1959, 0.1959, 0.8431], ["O", "4c", 0.2052, 0.2052, 0.4931]], "relaxed_in": "r²SCAN+U (U = 1.7 eV on Mn and 1.4 eV on Ti)", "starting_structure": "a calculated one from the Alexandria database"}, "values": {"neel_temperature_K": 11, "mean_field_temperature_K": 17, "curie_weiss_temperature_K": 8.0, "model_keeps_the_order": true, "magnon_bandwidth_meV": 4.2, "fastest_magnon_speed_km_per_s": 0.67, "slowest_magnon_speed_km_per_s": 0.55, "mean_spins_with_what_they_induce_μB": {"Mn": 3.0}, "chief_couplings": [{"pair": "Mn–Mn", "distance_Å": 4.59, "neighbours": 4, "spins": "opposed", "J_meV": -0.86}, {"pair": "Mn–Mn", "distance_Å": 5.57, "neighbours": 4, "spins": "parallel", "J_meV": 0.88}, {"pair": "Mn–Mn", "distance_Å": 5.57, "neighbours": 4, "spins": "opposed", "J_meV": 0.57}, {"pair": "Mn–Mn", "distance_Å": 6.49, "neighbours": 2, "spins": "parallel", "J_meV": -0.14}]}, "ground_state": {"method": "r²SCAN+U", "program": "dft", "energy_above_hull_meV_per_atom": 44, "magnetic_order": "antiferromagnetic"}, "notes_on_the_results": {"notes": ["They are fitted to E = −Σ J e·e over pairs of unit vectors, so a positive J favours parallel spins. There are 5 couplings, out to 9.1 Å, which take in those of longer bonds. Of the couplings, 1 is too small to tell from none, and taken as none. The fit has no separate term for 3 bonds within that reach. The fit misses the energies by 0.01 meV per spin, where those energies span 7.0 meV per spin.", "All of one atom's couplings add up to: Mn +4.40 meV. In such a sum each counts as positive where it favours this order. In the model, parallel spins lie 1.2 meV per spin above this order, with the structure held.", "In the model this order is stable against every small turn, so no spiral, canting or other order lies lower.", "Couplings that oppose this order cancel 37% of those that favour it. The Monte Carlo's figure is sensitive to errors in that share."]}, "run_times": {"this_property": ["r²SCAN+U single point, 9 runs (spin-polarised): from 21 s (18 atoms, 75 k-points) to 49 s (36 atoms, 32 k-points) on 4 vCPUs (AMD EPYC), summing to 5.8 min.", "r²SCAN+U single point, 5 runs (36 atoms, spin-polarised): from 25 s (24 k-points) to 34 s (32 k-points) on 16 vCPUs, summing to 2.5 min.", "UppASD, classical Heisenberg Monte Carlo temperature scan with the model's ground state and spin waves (4 spins and 28 couplings per cell, supercells of some thousands of spins): 23 s on 16 vCPUs (AMD EPYC).", "Together these used 69 vCPU-minutes."]}}